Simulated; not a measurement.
{"formula": "Sr2CdSbP", "space_group": "Cmc2_1", "property": "relaxed structure and formation energy", "method": {"name": "r²SCAN+rVV10", "program": "dft"}, "notes": ["A learned potential took the relaxation's first steps, and DFT finished it. No distortion of lower symmetry was looked for, except any that an order of spins or orbitals brings, so the crystal may be unstable against one.", "The values with spin–orbit coupling rest on a further run, with no atom moved. All the others leave it out.", "The hull is built from a list of measured and predicted phases of these elements, in the same method. Most of those were relaxed by a learned potential and then loosely by DFT, which in a few left the potential's cell as it was.", "A label such as Sr1 counts that element's sites, in the structure's order.", "Our list of phases has no other structure of this formula, so none was compared.", "Without spin–orbit coupling, a narrow gap in r²SCAN+rVV10 of a compound of Sb, Te, Hg or Tl can be too wide as well as too narrow."], "structure": {"cell": {"a": 4.505, "b": 16.752, "c": 7.942}, "sites": [["Sr", "4a", 0, 0.0383, 0], ["Sr", "4a", 0, 0.219, 0.3808], ["Cd", "4a", 0, 0.4036, 0.1648], ["Sb", "4a", 0, 0.4273, 0.795], ["P", "4a", 0, 0.171, 0.7504]], "relaxed_in": "r²SCAN+rVV10", "before_relaxation": {"source": "a calculated one, made by putting other elements into a structure from the Materials Project or the Crystallography Open Database and relaxing it with the learned potential PET-OMat", "space_group": "Cmc2_1", "cell": {"a": 4.556, "b": 16.868, "c": 8.019}, "sites": [["Sr", "4a", 0, 0.0375, 0], ["Sr", "4a", 0, 0.2209, 0.3878], ["Cd", "4a", 0, 0.4048, 0.1663], ["Sb", "4a", 0, 0.4246, 0.7933], ["P", "4a", 0, 0.1709, 0.7531]]}}, "values": {"formation_energy_eV_per_atom": -1.06, "energy_above_hull_meV_per_atom": 3, "cohesive_energy_eV_per_atom": 3.37, "band_gap_eV": 0.76, "gap_is_direct": true, "least_direct_gap_eV": 0.76, "density_g_per_cm3": 4.88, "volume_Å3_per_atom": 29.97, "magnetic_order": "none", "formation_energy_with_spin_orbit_eV_per_atom": -1.061, "band_gap_with_spin_orbit_eV": 0.72, "least_direct_gap_with_spin_orbit_eV": 0.72, "dimensions_of_bonding": 3, "is_polar": true, "nearest_neighbours_Å": {"Cd–P": 2.66, "Cd–Sb": 2.96, "Sr–P": 2.98}, "neighbours": {"Sr1": "1 P at 2.98 Å, 4 Sb (2 at 3.30 and 2 at 3.34 Å) and 2 Cd at 3.45 Å", "Sr2": "3 P (1 at 3.04 and 2 at 3.09 Å) and 2 Sb at 3.40 Å [SrP₃, with angles of 94 and 119°]", "Cd": "2 P at 2.66 Å (115° apart), 2 Sb at 2.96 and 3.02 Å and 5 Sr (2 at 3.45, 1 at 3.54 and 2 at 3.62 Å)", "Sb": "2 Cd at 2.96 and 3.02 Å and 6 Sr (2 at 3.30, 2 at 3.34 and 2 at 3.40 Å)", "P": "2 Cd at 2.66 Å (115° apart) and 4 Sr (1 at 2.98, 1 at 3.04 and 2 at 3.09 Å)"}, "lowest_mixture_of_other_formulas": [{"formula": "Sr2CdP2", "space_group": "Cmc2_1", "share_of_atoms": 0.5, "formation_energy_eV_per_atom": -1.1, "structure_is_by_analogy": true}, {"formula": "Sr2CdSb2", "space_group": "Cmc2_1", "share_of_atoms": 0.5, "formation_energy_eV_per_atom": -1.027, "structure_is_by_analogy": true}], "energy_above_that_mixture_meV_per_atom": 3}, "notes_on_the_results": {"notes": ["Through its 1 P, Sr1 shares corners with 3 Sr (Sr–P–Sr 103 to 147°). Through its 3 P, Sr2 shares corners with 9 Sr (Sr–P–Sr 94 to 147°). That count leaves out Cd and Sb.", "The formation energy is relative to fcc Sr (ferromagnetic in r²SCAN+rVV10, unlike the real metal; the moments lower that metal by about 8 meV per Sr atom), hcp Cd, rhombohedral Sb and black P (measured enthalpies usually start from red P or else from white P, which lies higher).", "No moments survive from a start with parallel spins.", "The band gap is direct, at Γ."], "on_the_method": {"known_error": "On compounds with a large volume per atom in our tests, it missed measured formation enthalpies by 0.06 eV per atom and volumes by 1.7% on average. Its competing phases and elements may have used any of our builds. Put on one zero, their energies agreed within 0.13 meV per atom in nine of ten, but about one magnetic run in fifty ended in another state."}}, "run_times": {"relaxation_and_ground_state": ["r²SCAN+rVV10 single point, 4 runs (10 atoms): from 20 s (48 k-points) to 39 s (192 k-points) on 4 vCPUs (Intel Xeon), summing to 1.9 min.", "r²SCAN+rVV10 relaxation (10 atoms, 60 k-points, 6 steps): 17 s on 16 vCPUs (AMD EPYC).", "r²SCAN+rVV10 single point with band energies (10 atoms, 80 k-points, bands at 83 k-points): 9 s on 16 vCPUs (AMD EPYC).", "r²SCAN+rVV10 single point with band energies, 2 runs (10 atoms, 80 k-points): 19 s (bands at 7 k-points) and 31 s (bands at 9 k-points) on 4 vCPUs (Intel Xeon).", "r²SCAN+rVV10+SOC single point with band energies (10 atoms, 48 k-points, bands at 11 k-points): 12 s on 16 vCPUs (AMD EPYC).", "Together these used 21 vCPU-minutes."]}}